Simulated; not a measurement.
{"material": "amorphous Zn₀.₈Si₀.₂O₀.₇₃N₀.₃₁ on GaN", "family": "amorphous insulators on GaN and silicon carbide", "design": {"channel": "GaN", "host": "Zn", "guest": "Si", "share": 0.2, "nitrogen": 0.3}, "what": "one periodic stack of amorphous Zn₀.₈Si₀.₂O₀.₇₃N₀.₃₁ and GaN(0001), with two interfaces", "formula": "Ga120Zn60H18N146O60Si15", "method": "Quenched from the melt with the learned potential PET-MAD, and partly relaxed in r²SCAN with the channel's inner planes held. The barriers use this stack's line-up, HSE06 edges for the channel, and dielectric-dependent PBE0 edges for the vibrating glass. The channel is two mirrored halves, whose backs are capped with hydrogen and face each other across a gap.", "check_against_measurements": {"summary": "Barriers for holes were compared with 18 photoemission values from three groups, mostly of simple oxides on GaN. A change of insulator within one group's values was 0.63 eV off, against 1.03 eV for predicting no change, but among the metal oxides alone it was hardly better than predicting no change. Barriers for electrons failed the same check (1.6 eV off, no better than no change), and oxynitrides, the interface's own dipole and the other properties are unchecked.", "properties": {"barrier for holes": {"bar": "missed, with an error in a change of 0.63 eV, where 0.5 was allowed and predicting no change gives 1.03", "least_change_taken_as_resolved": "0.65 eV"}}, "failed": {"barrier for electrons": "an error in a change of 1.63 eV, against a bar of 0.50 and 1.60 for predicting no change"}}, "known_limit": "Against 12 measured cases on GaN and SiC, ten of this method's conduction edges were within about 0.8 eV, as often high as low. MgO's was about 3 eV too low, and that of an oxide of Al and Ti 1.5 eV too high. So a change in the barrier for electrons between insulators was no better than predicting none.", "caveats": ["By our own rule, a cell is partly crystallised if its cations' strongest Bragg peak is over half a perfect crystal's. Glassy ones have 0.15 to 0.4 of it, and some lie between.", "The hybrid's gaps of these glasses can miss those of real films by about 2 eV either way. Silica's is 9.9 eV against a measured 8.9 (Afanas'ev and Stesmans, 2000), and MgO's barriers on GaN are 2.3 eV for holes and 0.1 for electrons, against a measured 1.2 and 2.8 (Supardan and colleagues, 2019)."], "against_photoemission": "This very pair wasn't compared. In the check's ZnO on GaN, the barrier for holes is 0.71 eV below one group's measured value. Nitrogen moves the valence edge, and this design may miss by another amount.", "quench_ps": 15.0, "partly_crystallised": false, "strongest_bragg_peak_of_the_cations": 0.281, "barriers_ev": {"electrons": 0.102, "holes": 0.082}, "r2scan_gap_at_one_k_point_ev": 1.308, "largest_force_left_ev_angstrom": 0.155, "structure_from_learned_potential": {"lattice_angstrom": [[9.567, 5.524, 0.0], [-9.567, 5.524, 0.0], [0.0, 0.0, 50.363]], "sites_fractional": [["Ga", 0.9955, 0.4962, 0.5538], ["Ga", 0.1772, 0.8359, 0.558], ["Ga", 0.0039, 0.0049, 0.5598], ["Ga", 0.1694, 0.3349, 0.5561], ["Ga", 0.3328, 0.6623, 0.5552], ["Ga", 0.3325, 0.1681, 0.5587], ["Ga", 0.5025, 0.495, 0.5543], ["Ga", 0.6699, 0.8304, 0.5575], ["Ga", 0.5008, 0.995, 0.5558], ["Ga", 0.661, 0.3286, 0.5571], ["Ga", 0.8371, 0.663, 0.5566], ["Ga", 0.8317, 0.166, 0.5573], ["N", 0.1664, 0.6655, 0.5437], ["N", 0.3368, 0.003, 0.5449], ["N", 0.1675, 0.1675, 0.5447], ["N", 0.3357, 0.4982, 0.5434], ["N", 0.5025, 0.8293, 0.544], ["N", 0.4966, 0.3272, 0.543], ["N", 0.6707, 0.6649, 0.5443], ["N", 0.834, 0.9998, 0.5453], ["N", 0.6657, 0.1639, 0.5445], ["N", 0.827, 0.4946, 0.5432], ["N", 0.0061, 0.8353, 0.5462], ["N", 0.9999, 0.3297, 0.5442], ["Ga", 0.1668, 0.6674, 0.5051], ["Ga", 0.3335, 0.0009, 0.5058], ["Ga", 0.1668, 0.1662, 0.5059], ["Ga", 0.3334, 0.4996, 0.5048], ["Ga", 0.501, 0.833, 0.5052], ["Ga", 0.4993, 0.3316, 0.505], ["Ga", 0.6676, 0.667, 0.5053], ["Ga", 0.8339, 1.0, 0.5062], ["Ga", 0.6668, 0.1667, 0.5055], ["Ga", 0.8315, 0.4993, 0.5049], ["Ga", 0.0012, 0.8343, 0.5065], ["Ga", 0.9998, 0.3321, 0.5052], ["N", 0.0, 0.5, 0.4928], ["N", 0.1667, 0.8333, 0.4928], ["N", 0.0, 0.0, 0.4928], ["N", 0.1667, 0.3333, 0.4928], ["N", 0.3333, 0.6667, 0.4928], ["N", 0.3333, 0.1667, 0.4928], ["N", 0.5, 0.5, 0.4928], ["N", 0.6667, 0.8333, 0.4928], ["N", 0.5, 0.0, 0.4928], ["N", 0.6667, 0.3333, 0.4928], ["N", 0.8333, 0.6667, 0.4928], ["N", 0.8333, 0.1667, 0.4928], ["Ga", 0.0, 0.5, 0.454], ["Ga", 0.1667, 0.8333, 0.454], ["Ga", 0.0, 0.0, 0.454], ["Ga", 0.1667, 0.3333, 0.454], ["Ga", 0.3333, 0.6667, 0.454], ["Ga", 0.3333, 0.1667, 0.454], ["Ga", 0.5, 0.5, 0.454], ["Ga", 0.6667, 0.8333, 0.454], ["Ga", 0.5, 0.0, 0.454], ["Ga", 0.6667, 0.3333, 0.454], ["Ga", 0.8333, 0.6667, 0.454], ["Ga", 0.8333, 0.1667, 0.454], ["N", 0.1667, 0.6667, 0.4413], ["N", 0.3333, 1.0, 0.4413], ["N", 0.1667, 0.1667, 0.4413], ["N", 0.3333, 0.5, 0.4413], ["N", 0.5, 0.8333, 0.4413], ["N", 0.5, 0.3333, 0.4413], ["N", 0.6667, 0.6667, 0.4413], ["N", 0.8333, 1.0, 0.4413], ["N", 0.6667, 0.1667, 0.4413], ["N", 0.8333, 0.5, 0.4413], ["N", 0.0, 0.8333, 0.4413], ["N", 1.0, 0.3333, 0.4413], ["Ga", 0.1667, 0.6667, 0.4024], ["Ga", 0.3333, 1.0, 0.4024], ["Ga", 0.1667, 0.1667, 0.4024], ["Ga", 0.3333, 0.5, 0.4024], ["Ga", 0.5, 0.8333, 0.4024], ["Ga", 0.5, 0.3333, 0.4024], ["Ga", 0.6667, 0.6667, 0.4024], ["Ga", 0.8333, 1.0, 0.4024], ["Ga", 0.6667, 0.1667, 0.4024], ["Ga", 0.8333, 0.5, 0.4024], ["Ga", 0.0, 0.8333, 0.4024], ["Ga", 1.0, 0.3333, 0.4024], ["N", 0.0, 0.5, 0.3897], ["N", 0.1667, 0.8333, 0.3897], ["N", 0.0, 0.0, 0.3897], ["N", 0.1667, 0.3333, 0.3897], ["N", 0.3333, 0.6667, 0.3897], ["N", 0.3333, 0.1667, 0.3897], ["N", 0.5, 0.5, 0.3897], ["N", 0.6667, 0.8333, 0.3897], ["N", 0.5, 0.0, 0.3897], ["N", 0.6667, 0.3333, 0.3897], ["N", 0.8333, 0.6667, 0.3897], ["N", 0.8333, 0.1667, 0.3897], ["Ga", 0.0, 0.5, 0.3508], ["Ga", 0.1667, 0.8333, 0.3508], ["Ga", 0.0, 0.0, 0.3508], ["Ga", 0.1667, 0.3333, 0.3508], ["Ga", 0.3333, 0.6667, 0.3508], ["Ga", 0.3333, 0.1667, 0.3508], ["Ga", 0.5, 0.5, 0.3508], ["Ga", 0.6667, 0.8333, 0.3508], ["Ga", 0.5, 0.0, 0.3508], ["Ga", 0.6667, 0.3333, 0.3508], ["Ga", 0.8333, 0.6667, 0.3508], ["Ga", 0.8333, 0.1667, 0.3508], ["N", 0.1667, 0.6667, 0.3381], ["N", 0.3333, 1.0, 0.3381], ["N", 0.1667, 0.1667, 0.3381], ["N", 0.3333, 0.5, 0.3381], ["N", 0.5, 0.8333, 0.3381], ["N", 0.5, 0.3333, 0.3381], ["N", 0.6667, 0.6667, 0.3381], ["N", 0.8333, 1.0, 0.3381], ["N", 0.6667, 0.1667, 0.3381], ["N", 0.8333, 0.5, 0.3381], ["N", 0.0, 0.8333, 0.3381], ["N", 1.0, 0.3333, 0.3381], ["H", 0.3333, 1.0, 0.3179], ["H", 0.1667, 0.1667, 0.3179], ["H", 0.3333, 0.5, 0.3179], ["H", 0.5, 0.8333, 0.3179], ["H", 0.6667, 0.6667, 0.3179], ["H", 0.6667, 0.1667, 0.3179], ["H", 0.8333, 0.5, 0.3179], ["H", 0.0, 0.8333, 0.3179], ["H", 1.0, 0.3333, 0.3179], ["Ga", 0.9973, 0.4999, 0.0008], ["Ga", 0.1599, 0.8312, 0.9985], ["Ga", 0.0003, 0.0036, 0.9996], ["Ga", 0.1651, 0.3323, 0.0024], ["Ga", 0.333, 0.6707, 0.9987], ["Ga", 0.33, 0.1662, 0.0004], ["Ga", 0.5026, 0.4999, 0.9999], ["Ga", 0.6659, 0.8365, 0.9999], ["Ga", 0.4977, 0.0001, 0.9994], ["Ga", 0.6701, 0.3297, 0.9974], ["Ga", 0.8304, 0.6634, 0.0025], ["Ga", 0.8333, 0.1674, 0.0016], ["N", 0.1641, 0.6679, 0.0121], ["N", 0.3274, 0.9982, 0.0117], ["N", 0.1669, 0.1666, 0.0138], ["N", 0.3355, 0.502, 0.0122], ["N", 0.4969, 0.8344, 0.0131], ["N", 0.5017, 0.3312, 0.0109], ["N", 0.6647, 0.6656, 0.0131], ["N", 0.8352, 0.0012, 0.0137], ["N", 0.6639, 0.166, 0.0126], ["N", 0.8298, 0.4959, 0.0134], ["N", 0.9969, 0.8336, 0.0123], ["N", 0.0018, 0.3376, 0.0134], ["Ga", 0.1669, 0.6672, 0.0511], ["Ga", 0.3326, 0.9994, 0.0511], ["Ga", 0.1665, 0.166, 0.0522], ["Ga", 0.3343, 0.5013, 0.0513], ["Ga", 0.4997, 0.8336, 0.0514], ["Ga", 0.501, 0.3332, 0.0509], ["Ga", 0.6661, 0.667, 0.0518], ["Ga", 0.8336, 0.9997, 0.0517], ["Ga", 0.6659, 0.1667, 0.0513], ["Ga", 0.8325, 0.4986, 0.0519], ["Ga", 0.0004, 0.8341, 0.0514], ["Ga", 0.0001, 0.334, 0.0521], ["N", 0.0, 0.5, 0.0643], ["N", 0.1667, 0.8333, 0.0643], ["N", 0.0, 0.0, 0.0643], ["N", 0.1667, 0.3333, 0.0643], ["N", 0.3333, 0.6667, 0.0643], ["N", 0.3333, 0.1667, 0.0643], ["N", 0.5, 0.5, 0.0643], ["N", 0.6667, 0.8333, 0.0643], ["N", 0.5, 0.0, 0.0643], ["N", 0.6667, 0.3333, 0.0643], ["N", 0.8333, 0.6667, 0.0643], ["N", 0.8333, 0.1667, 0.0643], ["Ga", 0.0, 0.5, 0.1031], ["Ga", 0.1667, 0.8333, 0.1031], ["Ga", 0.0, 0.0, 0.1031], ["Ga", 0.1667, 0.3333, 0.1031], ["Ga", 0.3333, 0.6667, 0.1031], ["Ga", 0.3333, 0.1667, 0.1031], ["Ga", 0.5, 0.5, 0.1031], ["Ga", 0.6667, 0.8333, 0.1031], ["Ga", 0.5, 0.0, 0.1031], ["Ga", 0.6667, 0.3333, 0.1031], ["Ga", 0.8333, 0.6667, 0.1031], ["Ga", 0.8333, 0.1667, 0.1031], ["N", 0.1667, 0.6667, 0.1158], ["N", 0.3333, 1.0, 0.1158], ["N", 0.1667, 0.1667, 0.1158], ["N", 0.3333, 0.5, 0.1158], ["N", 0.5, 0.8333, 0.1158], ["N", 0.5, 0.3333, 0.1158], ["N", 0.6667, 0.6667, 0.1158], ["N", 0.8333, 1.0, 0.1158], ["N", 0.6667, 0.1667, 0.1158], ["N", 0.8333, 0.5, 0.1158], ["N", 0.0, 0.8333, 0.1158], ["N", 1.0, 0.3333, 0.1158], ["Ga", 0.1667, 0.6667, 0.1547], ["Ga", 0.3333, 1.0, 0.1547], ["Ga", 0.1667, 0.1667, 0.1547], ["Ga", 0.3333, 0.5, 0.1547], ["Ga", 0.5, 0.8333, 0.1547], ["Ga", 0.5, 0.3333, 0.1547], ["Ga", 0.6667, 0.6667, 0.1547], ["Ga", 0.8333, 1.0, 0.1547], ["Ga", 0.6667, 0.1667, 0.1547], ["Ga", 0.8333, 0.5, 0.1547], ["Ga", 0.0, 0.8333, 0.1547], ["Ga", 1.0, 0.3333, 0.1547], ["N", 0.0, 0.5, 0.1674], ["N", 0.1667, 0.8333, 0.1674], ["N", 0.0, 0.0, 0.1674], ["N", 0.1667, 0.3333, 0.1674], ["N", 0.3333, 0.6667, 0.1674], ["N", 0.3333, 0.1667, 0.1674], ["N", 0.5, 0.5, 0.1674], ["N", 0.6667, 0.8333, 0.1674], ["N", 0.5, 0.0, 0.1674], ["N", 0.6667, 0.3333, 0.1674], ["N", 0.8333, 0.6667, 0.1674], ["N", 0.8333, 0.1667, 0.1674], ["Ga", 0.0, 0.5, 0.2063], ["Ga", 0.1667, 0.8333, 0.2063], ["Ga", 0.0, 0.0, 0.2063], ["Ga", 0.1667, 0.3333, 0.2063], ["Ga", 0.3333, 0.6667, 0.2063], ["Ga", 0.3333, 0.1667, 0.2063], ["Ga", 0.5, 0.5, 0.2063], ["Ga", 0.6667, 0.8333, 0.2063], ["Ga", 0.5, 0.0, 0.2063], ["Ga", 0.6667, 0.3333, 0.2063], ["Ga", 0.8333, 0.6667, 0.2063], ["Ga", 0.8333, 0.1667, 0.2063], ["N", 0.1667, 0.6667, 0.219], ["N", 0.3333, 1.0, 0.219], ["N", 0.1667, 0.1667, 0.219], ["N", 0.3333, 0.5, 0.219], ["N", 0.5, 0.8333, 0.219], ["N", 0.5, 0.3333, 0.219], ["N", 0.6667, 0.6667, 0.219], ["N", 0.8333, 1.0, 0.219], ["N", 0.6667, 0.1667, 0.219], ["N", 0.8333, 0.5, 0.219], ["N", 0.0, 0.8333, 0.219], ["N", 1.0, 0.3333, 0.219], ["H", 0.3333, 1.0, 0.2392], ["H", 0.1667, 0.1667, 0.2392], ["H", 0.3333, 0.5, 0.2392], ["H", 0.5, 0.8333, 0.2392], ["H", 0.6667, 0.6667, 0.2392], ["H", 0.6667, 0.1667, 0.2392], ["H", 0.8333, 0.5, 0.2392], ["H", 0.0, 0.8333, 0.2392], ["H", 1.0, 0.3333, 0.2392], ["Si", 0.3629, 0.8168, 0.607], ["N", 0.8707, 0.7509, 0.8244], ["Zn", 0.8259, 0.5351, 0.7092], ["Zn", 0.964, 0.6644, 0.8452], ["O", 0.3768, 0.0701, 0.8039], ["Si", 0.8346, 0.5102, 0.9505], ["Zn", 0.1511, 0.2183, 0.8439], ["O", 0.261, 0.1705, 0.6982], ["Zn", 0.6694, 0.6853, 0.9482], ["Zn", 0.0403, 0.9615, 0.7598], ["N", 0.3262, 0.6671, 0.9605], ["Zn", 0.3246, 0.3758, 0.9024], ["Zn", 0.5046, 0.8443, 0.9493], ["O", 0.6838, 0.8117, 0.5943], ["Si", 0.1998, 0.622, 0.8136], ["N", 0.0348, 0.1184, 0.8108], ["O", 0.1768, 0.5798, 0.6836], ["O", 0.08, 0.8247, 0.7765], ["O", 0.3639, 0.6764, 0.807], ["N", 0.7905, 0.0059, 0.6477], ["Zn", 0.2617, 0.0118, 0.6153], ["O", 0.8649, 0.7938, 0.6455], ["O", 0.18, 0.3616, 0.5939], ["N", 0.1988, 0.1453, 0.7654], ["Zn", 0.8688, 0.8263, 0.6081], ["N", 0.4066, 0.8161, 0.6397], ["Si", 0.1227, 0.1669, 0.6823], ["O", 0.0476, 0.284, 0.8657], ["Zn", 0.8555, 0.1101, 0.8143], ["Si", 0.5699, 0.6085, 0.8678], ["O", 0.4955, 0.9621, 0.5933], ["N", 0.2621, 0.5837, 0.7428], ["O", 0.1417, 0.8243, 0.9605], ["O", 0.8568, 0.1822, 0.9664], ["Zn", 0.9235, 0.8457, 0.7099], ["N", 0.7218, 0.8012, 0.6887], ["N", 0.1708, 0.2124, 0.9171], ["O", 0.4397, 0.567, 0.6831], ["O", 0.1293, 0.6254, 0.9068], ["O", 0.2357, 0.9622, 0.6517], ["Zn", 0.3431, 0.6486, 0.6611], ["Si", 0.2455, 0.5062, 0.6118], ["Zn", 0.7074, 0.5936, 0.8076], ["Si", 0.8341, 0.9017, 0.6645], ["N", 0.3348, 0.1891, 0.5972], ["N", 0.0244, 0.0274, 0.9615], ["Zn", 0.6963, 0.3804, 0.7646], ["Zn", 0.4012, 0.1732, 0.835], ["Zn", 0.7837, 0.4731, 0.6118], ["Zn", 0.3552, 0.7846, 0.7367], ["O", 0.2968, 0.3281, 0.81], ["Si", 0.0025, 0.3825, 0.8492], ["Zn", 0.4253, 0.5642, 0.7538], ["Zn", 0.2639, 0.1235, 0.8965], ["O", 0.9767, 0.5172, 0.9631], ["Zn", 0.9139, 0.2674, 0.7165], ["N", 0.944, 0.4829, 0.8647], ["N", 0.2188, 0.835, 0.5972], ["O", 0.188, 0.3198, 0.9655], ["O", 0.575, 0.1096, 0.6493], ["Zn", 0.2241, 0.8929, 0.8016], ["O", 0.6924, 0.9329, 0.8136], ["Zn", 0.5267, 0.651, 0.6074], ["O", 0.9682, 0.41, 0.7454], ["Zn", 0.0475, 0.6731, 0.603], ["O", 0.1292, 0.3474, 0.7749], ["O", 0.271, 0.9705, 0.9103], ["Zn", 0.2999, 0.0337, 0.7043], ["Si", 0.8292, 0.6656, 0.8996], ["Zn", 0.1631, 0.1829, 0.6144], ["O", 0.5068, 0.4963, 0.961], ["Zn", 0.3889, 0.3991, 0.6581], ["Zn", 1.0, 0.2132, 0.904], ["O", 0.5131, 0.3641, 0.638], ["O", 0.6364, 0.5182, 0.7008], ["N", 0.5399, 0.2335, 0.7466], ["O", 0.9383, 0.3535, 0.9129], ["Zn", 0.6238, 0.1518, 0.6113], ["Si", 0.1677, 0.1768, 0.9504], ["O", 0.8132, 0.1752, 0.595], ["O", 0.5867, 0.2814, 0.8483], ["O", 0.8769, 0.2806, 0.8281], ["Zn", 0.381, 0.1585, 0.7702], ["Zn", 0.985, 0.9293, 0.8122], ["N", 0.005, 0.0195, 0.5973], ["N", 0.3363, 0.6594, 0.5931], ["Si", 0.1658, 0.2356, 0.7896], ["O", 0.9688, 0.4903, 0.5897], ["N", 0.6945, 0.3491, 0.9582], ["Zn", 0.1429, 0.8018, 0.8975], ["O", 0.4603, 0.2974, 0.9089], ["Zn", 0.7528, 0.3565, 0.8295], ["Zn", 0.7091, 0.8859, 0.9034], ["Zn", 0.8597, 0.047, 0.6131], ["Zn", 0.9531, 0.6258, 0.7751], ["O", 0.4868, 0.9151, 0.7611], ["O", 0.6862, 0.5656, 0.8805], ["N", 0.9967, 0.9947, 0.6802], ["O", 0.372, 0.404, 0.7317], ["O", 0.1671, 0.7373, 0.8266], ["N", 0.6692, 0.8431, 0.9633], ["Zn", 0.8367, 0.0115, 0.9513], ["Zn", 0.7263, 0.6952, 0.7549], ["N", 0.0885, 0.2697, 0.7037], ["Zn", 0.404, 0.6836, 0.8976], ["Si", 0.1148, 0.4749, 0.7606], ["O", 0.1892, 0.2422, 0.6531], ["Zn", 0.7394, 0.8168, 0.8343], ["O", 0.3141, 0.1698, 0.9608], ["Zn", 0.7121, 0.2647, 0.6674], ["N", 0.3439, 0.8945, 0.7051], ["Si", 0.4915, 0.3331, 0.6066], ["Zn", 0.5867, 0.3504, 0.8815], ["Zn", 0.1602, 0.6572, 0.9474], ["O", 0.1448, 0.4846, 0.832], ["Zn", 0.971, 0.8471, 0.9453], ["Zn", 0.0493, 0.8605, 0.6625], ["O", 0.1045, 0.5709, 0.7858], ["Si", 0.5936, 0.6429, 0.6993], ["N", 0.6285, 0.3143, 0.5946], ["O", 0.121, 0.4888, 0.6309], ["Zn", 0.1898, 0.2338, 0.733], ["N", 0.4132, 0.5358, 0.8828], ["O", 0.8257, 0.6424, 0.9647], ["Zn", 0.323, 0.9857, 0.9466], ["O", 0.5612, 0.5656, 0.8365], ["O", 0.5162, 0.8531, 0.9108], ["O", 0.8071, 0.5655, 0.7475], ["Zn", 0.5889, 0.0895, 0.7405], ["Zn", 0.1623, 0.7331, 0.6987], ["Zn", 0.7447, 0.9274, 0.7228], ["O", 0.5722, 0.5966, 0.7814], ["O", 0.4836, 0.0031, 0.963], ["Zn", 0.0005, 0.4719, 0.6667], ["Zn", 0.5165, 0.327, 0.9456], ["Zn", 0.9458, 0.344, 0.614], ["O", 0.5072, 0.4766, 0.5913], ["O", 0.842, 0.3792, 0.6935], ["O", 0.8478, 0.4007, 0.6404], ["Zn", 0.2394, 0.4714, 0.7092], ["O", 0.9681, 0.7486, 0.8803], ["O", 0.8176, 0.0742, 0.9153], ["O", 0.7812, 0.4684, 0.7981], ["O", 0.263, 0.1531, 0.8593], ["Zn", 0.4185, 0.5279, 0.8099], ["Si", 0.9666, 0.4966, 0.899], ["Zn", 0.5296, 0.8592, 0.7929], ["N", 0.8663, 0.8786, 0.7438], ["Zn", 0.7858, 0.2386, 0.9386], ["Zn", 0.6029, 0.9323, 0.6454], ["O", 0.8597, 0.658, 0.5943], ["O", 0.5738, 0.6916, 0.7293], ["O", 0.7373, 0.0935, 0.7216], ["O", 0.3732, 0.5294, 0.6318], ["Zn", 0.5102, 0.3582, 0.7238], ["N", 0.8075, 0.7757, 0.9189], ["Zn", 0.3368, 0.5062, 0.9547], ["N", 0.8561, 0.5425, 0.9163], ["O", 0.9834, 0.7157, 0.6944], ["O", 0.6523, 0.7794, 0.8686], ["Zn", 0.3913, 0.9463, 0.6654]]}, "structure_after_r2scan": {"lattice_angstrom": [[9.567, 5.524, 0.0], [-9.567, 5.524, 0.0], [0.0, 0.0, 50.363]], "sites_fractional": [["Ga", 0.9959, 0.4971, 0.5542], ["Ga", 0.1772, 0.8364, 0.5584], ["Ga", 0.0045, 0.0062, 0.5599], ["Ga", 0.1701, 0.3365, 0.5565], ["Ga", 0.3334, 0.6637, 0.5557], ["Ga", 0.3327, 0.1696, 0.559], ["Ga", 0.5032, 0.4964, 0.5547], ["Ga", 0.6705, 0.8316, 0.5579], ["Ga", 0.5014, 0.9964, 0.5562], ["Ga", 0.661, 0.3295, 0.5575], ["Ga", 0.8377, 0.6642, 0.5571], ["Ga", 0.8322, 0.1677, 0.5577], ["N", 0.1667, 0.6662, 0.5438], ["N", 0.3371, 0.004, 0.545], ["N", 0.1681, 0.1693, 0.5448], ["N", 0.3365, 0.4997, 0.5436], ["N", 0.5029, 0.8307, 0.5441], ["N", 0.4973, 0.3287, 0.5431], ["N", 0.6714, 0.666, 0.5444], ["N", 0.8345, 0.0012, 0.5454], ["N", 0.666, 0.165, 0.5446], ["N", 0.8275, 0.4955, 0.5434], ["N", 0.0065, 0.8362, 0.5462], ["N", 0.0006, 0.3309, 0.5443], ["Ga", 0.1669, 0.6675, 0.5053], ["Ga", 0.3336, 0.001, 0.506], ["Ga", 0.1669, 0.1666, 0.506], ["Ga", 0.3335, 0.4997, 0.5051], ["Ga", 0.5011, 0.8332, 0.5055], ["Ga", 0.4993, 0.3318, 0.5052], ["Ga", 0.6678, 0.6671, 0.5055], ["Ga", 0.8339, 0.0003, 0.5063], ["Ga", 0.6668, 0.1668, 0.5057], ["Ga", 0.8314, 0.4994, 0.5051], ["Ga", 0.0014, 0.8344, 0.5066], ["Ga", 0.9999, 0.3322, 0.5054], ["N", 0.0, 0.5, 0.4928], ["N", 0.1667, 0.8333, 0.4928], ["N", 0.0, 0.0, 0.4928], ["N", 0.1667, 0.3333, 0.4928], ["N", 0.3333, 0.6667, 0.4928], ["N", 0.3333, 0.1667, 0.4928], ["N", 0.5, 0.5, 0.4928], ["N", 0.6667, 0.8333, 0.4928], ["N", 0.5, 0.0, 0.4928], ["N", 0.6667, 0.3333, 0.4928], ["N", 0.8333, 0.6667, 0.4928], ["N", 0.8333, 0.1667, 0.4928], ["Ga", 0.0, 0.5, 0.454], ["Ga", 0.1667, 0.8333, 0.454], ["Ga", 0.0, 0.0, 0.454], ["Ga", 0.1667, 0.3333, 0.454], ["Ga", 0.3333, 0.6667, 0.454], ["Ga", 0.3333, 0.1667, 0.454], ["Ga", 0.5, 0.5, 0.454], ["Ga", 0.6667, 0.8333, 0.454], ["Ga", 0.5, 0.0, 0.454], ["Ga", 0.6667, 0.3333, 0.454], ["Ga", 0.8333, 0.6667, 0.454], ["Ga", 0.8333, 0.1667, 0.454], ["N", 0.1667, 0.6667, 0.4413], ["N", 0.3333, 1.0, 0.4413], ["N", 0.1667, 0.1667, 0.4413], ["N", 0.3333, 0.5, 0.4413], ["N", 0.5, 0.8333, 0.4413], ["N", 0.5, 0.3333, 0.4413], ["N", 0.6667, 0.6667, 0.4413], ["N", 0.8333, 1.0, 0.4413], ["N", 0.6667, 0.1667, 0.4413], ["N", 0.8333, 0.5, 0.4413], ["N", 0.0, 0.8333, 0.4413], ["N", 1.0, 0.3333, 0.4413], ["Ga", 0.1667, 0.6667, 0.4024], ["Ga", 0.3333, 1.0, 0.4024], ["Ga", 0.1667, 0.1667, 0.4024], ["Ga", 0.3333, 0.5, 0.4024], ["Ga", 0.5, 0.8333, 0.4024], ["Ga", 0.5, 0.3333, 0.4024], ["Ga", 0.6667, 0.6667, 0.4024], ["Ga", 0.8333, 1.0, 0.4024], ["Ga", 0.6667, 0.1667, 0.4024], ["Ga", 0.8333, 0.5, 0.4024], ["Ga", 0.0, 0.8333, 0.4024], ["Ga", 1.0, 0.3333, 0.4024], ["N", 0.0, 0.5, 0.3897], ["N", 0.1667, 0.8333, 0.3897], ["N", 0.0, 0.0, 0.3897], ["N", 0.1667, 0.3333, 0.3897], ["N", 0.3333, 0.6667, 0.3897], ["N", 0.3333, 0.1667, 0.3897], ["N", 0.5, 0.5, 0.3897], ["N", 0.6667, 0.8333, 0.3897], ["N", 0.5, 0.0, 0.3897], ["N", 0.6667, 0.3333, 0.3897], ["N", 0.8333, 0.6667, 0.3897], ["N", 0.8333, 0.1667, 0.3897], ["Ga", 0.0, 0.5, 0.3508], ["Ga", 0.1667, 0.8333, 0.3508], ["Ga", 0.0, 0.0, 0.3508], ["Ga", 0.1667, 0.3333, 0.3508], ["Ga", 0.3333, 0.6667, 0.3508], ["Ga", 0.3333, 0.1667, 0.3508], ["Ga", 0.5, 0.5, 0.3508], ["Ga", 0.6667, 0.8333, 0.3508], ["Ga", 0.5, 0.0, 0.3508], ["Ga", 0.6667, 0.3333, 0.3508], ["Ga", 0.8333, 0.6667, 0.3508], ["Ga", 0.8333, 0.1667, 0.3508], ["N", 0.1667, 0.6667, 0.3381], ["N", 0.3333, 1.0, 0.3381], ["N", 0.1667, 0.1667, 0.3381], ["N", 0.3333, 0.5, 0.3381], ["N", 0.5, 0.8333, 0.3381], ["N", 0.5, 0.3333, 0.3381], ["N", 0.6667, 0.6667, 0.3381], ["N", 0.8333, 1.0, 0.3381], ["N", 0.6667, 0.1667, 0.3381], ["N", 0.8333, 0.5, 0.3381], ["N", 0.0, 0.8333, 0.3381], ["N", 1.0, 0.3333, 0.3381], ["H", 0.3333, 1.0, 0.3179], ["H", 0.1667, 0.1667, 0.3179], ["H", 0.3333, 0.5, 0.3179], ["H", 0.5, 0.8333, 0.3179], ["H", 0.6667, 0.6667, 0.3179], ["H", 0.6667, 0.1667, 0.3179], ["H", 0.8333, 0.5, 0.3179], ["H", 0.0, 0.8333, 0.3179], ["H", 1.0, 0.3333, 0.3179], ["Ga", 0.9979, 0.5009, 0.0006], ["Ga", 0.1603, 0.8321, 0.9984], ["Ga", 0.0008, 0.0047, 0.9995], ["Ga", 0.1661, 0.3334, 0.0023], ["Ga", 0.3332, 0.6708, 0.9985], ["Ga", 0.3303, 0.1671, 0.0001], ["Ga", 0.5031, 0.5009, 0.9996], ["Ga", 0.6663, 0.8374, 0.9998], ["Ga", 0.4978, 0.0011, 0.9994], ["Ga", 0.6709, 0.3307, 0.9972], ["Ga", 0.8309, 0.6641, 0.0024], ["Ga", 0.8334, 0.168, 0.0014], ["N", 0.1647, 0.6687, 0.0121], ["N", 0.3277, 0.9993, 0.0118], ["N", 0.1676, 0.1677, 0.0139], ["N", 0.3362, 0.5027, 0.0122], ["N", 0.4972, 0.8352, 0.013], ["N", 0.5023, 0.3321, 0.0109], ["N", 0.6653, 0.6663, 0.013], ["N", 0.8357, 0.0021, 0.0137], ["N", 0.6643, 0.1668, 0.0127], ["N", 0.8306, 0.4967, 0.0134], ["N", 0.9973, 0.8344, 0.0123], ["N", 0.0024, 0.3384, 0.0133], ["Ga", 0.1669, 0.6673, 0.051], ["Ga", 0.3325, 0.9995, 0.051], ["Ga", 0.1666, 0.1662, 0.0521], ["Ga", 0.3345, 0.5014, 0.0512], ["Ga", 0.4996, 0.8337, 0.0512], ["Ga", 0.501, 0.3333, 0.0507], ["Ga", 0.6661, 0.667, 0.0516], ["Ga", 0.8337, 0.9999, 0.0516], ["Ga", 0.6659, 0.1668, 0.0512], ["Ga", 0.8325, 0.4986, 0.0518], ["Ga", 0.0003, 0.8342, 0.0513], ["Ga", 0.0002, 0.3342, 0.0519], ["N", 0.0, 0.5, 0.0643], ["N", 0.1667, 0.8333, 0.0643], ["N", 0.0, 0.0, 0.0643], ["N", 0.1667, 0.3333, 0.0643], ["N", 0.3333, 0.6667, 0.0643], ["N", 0.3333, 0.1667, 0.0643], ["N", 0.5, 0.5, 0.0643], ["N", 0.6667, 0.8333, 0.0643], ["N", 0.5, 0.0, 0.0643], ["N", 0.6667, 0.3333, 0.0643], ["N", 0.8333, 0.6667, 0.0643], ["N", 0.8333, 0.1667, 0.0643], ["Ga", 0.0, 0.5, 0.1031], ["Ga", 0.1667, 0.8333, 0.1031], ["Ga", 0.0, 0.0, 0.1031], ["Ga", 0.1667, 0.3333, 0.1031], ["Ga", 0.3333, 0.6667, 0.1031], ["Ga", 0.3333, 0.1667, 0.1031], ["Ga", 0.5, 0.5, 0.1031], ["Ga", 0.6667, 0.8333, 0.1031], ["Ga", 0.5, 0.0, 0.1031], ["Ga", 0.6667, 0.3333, 0.1031], ["Ga", 0.8333, 0.6667, 0.1031], ["Ga", 0.8333, 0.1667, 0.1031], ["N", 0.1667, 0.6667, 0.1158], ["N", 0.3333, 1.0, 0.1158], ["N", 0.1667, 0.1667, 0.1158], ["N", 0.3333, 0.5, 0.1158], ["N", 0.5, 0.8333, 0.1158], ["N", 0.5, 0.3333, 0.1158], ["N", 0.6667, 0.6667, 0.1158], ["N", 0.8333, 1.0, 0.1158], ["N", 0.6667, 0.1667, 0.1158], ["N", 0.8333, 0.5, 0.1158], ["N", 0.0, 0.8333, 0.1158], ["N", 1.0, 0.3333, 0.1158], ["Ga", 0.1667, 0.6667, 0.1547], ["Ga", 0.3333, 1.0, 0.1547], ["Ga", 0.1667, 0.1667, 0.1547], ["Ga", 0.3333, 0.5, 0.1547], ["Ga", 0.5, 0.8333, 0.1547], ["Ga", 0.5, 0.3333, 0.1547], ["Ga", 0.6667, 0.6667, 0.1547], ["Ga", 0.8333, 1.0, 0.1547], ["Ga", 0.6667, 0.1667, 0.1547], ["Ga", 0.8333, 0.5, 0.1547], ["Ga", 0.0, 0.8333, 0.1547], ["Ga", 1.0, 0.3333, 0.1547], ["N", 0.0, 0.5, 0.1674], ["N", 0.1667, 0.8333, 0.1674], ["N", 0.0, 0.0, 0.1674], ["N", 0.1667, 0.3333, 0.1674], ["N", 0.3333, 0.6667, 0.1674], ["N", 0.3333, 0.1667, 0.1674], ["N", 0.5, 0.5, 0.1674], ["N", 0.6667, 0.8333, 0.1674], ["N", 0.5, 0.0, 0.1674], ["N", 0.6667, 0.3333, 0.1674], ["N", 0.8333, 0.6667, 0.1674], ["N", 0.8333, 0.1667, 0.1674], ["Ga", 0.0, 0.5, 0.2063], ["Ga", 0.1667, 0.8333, 0.2063], ["Ga", 0.0, 0.0, 0.2063], ["Ga", 0.1667, 0.3333, 0.2063], ["Ga", 0.3333, 0.6667, 0.2063], ["Ga", 0.3333, 0.1667, 0.2063], ["Ga", 0.5, 0.5, 0.2063], ["Ga", 0.6667, 0.8333, 0.2063], ["Ga", 0.5, 0.0, 0.2063], ["Ga", 0.6667, 0.3333, 0.2063], ["Ga", 0.8333, 0.6667, 0.2063], ["Ga", 0.8333, 0.1667, 0.2063], ["N", 0.1667, 0.6667, 0.219], ["N", 0.3333, 1.0, 0.219], ["N", 0.1667, 0.1667, 0.219], ["N", 0.3333, 0.5, 0.219], ["N", 0.5, 0.8333, 0.219], ["N", 0.5, 0.3333, 0.219], ["N", 0.6667, 0.6667, 0.219], ["N", 0.8333, 1.0, 0.219], ["N", 0.6667, 0.1667, 0.219], ["N", 0.8333, 0.5, 0.219], ["N", 0.0, 0.8333, 0.219], ["N", 1.0, 0.3333, 0.219], ["H", 0.3333, 1.0, 0.2392], ["H", 0.1667, 0.1667, 0.2392], ["H", 0.3333, 0.5, 0.2392], ["H", 0.5, 0.8333, 0.2392], ["H", 0.6667, 0.6667, 0.2392], ["H", 0.6667, 0.1667, 0.2392], ["H", 0.8333, 0.5, 0.2392], ["H", 0.0, 0.8333, 0.2392], ["H", 1.0, 0.3333, 0.2392], ["Si", 0.3649, 0.8207, 0.6075], ["N", 0.8641, 0.7391, 0.8233], ["Zn", 0.8312, 0.5467, 0.7099], ["Zn", 0.9555, 0.6578, 0.8452], ["O", 0.3878, 0.0859, 0.8041], ["Si", 0.8365, 0.5122, 0.9504], ["Zn", 0.136, 0.2047, 0.8447], ["O", 0.2612, 0.1754, 0.6982], ["Zn", 0.6704, 0.6858, 0.9477], ["Zn", 0.0443, 0.9764, 0.7588], ["N", 0.3271, 0.6678, 0.9605], ["Zn", 0.3237, 0.3776, 0.9021], ["Zn", 0.5057, 0.8456, 0.9491], ["O", 0.686, 0.814, 0.5945], ["Si", 0.2, 0.6257, 0.8141], ["N", 0.0381, 0.1142, 0.8107], ["O", 0.1791, 0.5886, 0.6836], ["O", 0.0801, 0.8467, 0.7818], ["O", 0.363, 0.6774, 0.807], ["N", 0.7948, 0.0137, 0.648], ["Zn", 0.2593, 0.0129, 0.6152], ["O", 0.8641, 0.7971, 0.6459], ["O", 0.1815, 0.3658, 0.5941], ["N", 0.2076, 0.1544, 0.765], ["Zn", 0.8722, 0.8281, 0.6087], ["N", 0.4097, 0.8212, 0.6401], ["Si", 0.1222, 0.1706, 0.6827], ["O", 0.0438, 0.2836, 0.8661], ["Zn", 0.8603, 0.1095, 0.814], ["Si", 0.5708, 0.614, 0.8684], ["O", 0.4966, 0.9657, 0.5936], ["N", 0.2486, 0.5802, 0.7433], ["O", 0.1421, 0.8261, 0.9607], ["O", 0.8547, 0.1815, 0.9663], ["Zn", 0.9255, 0.8522, 0.7107], ["N", 0.7209, 0.8074, 0.689], ["N", 0.171, 0.214, 0.9173], ["O", 0.4409, 0.5706, 0.6834], ["O", 0.133, 0.6281, 0.9066], ["O", 0.2338, 0.9618, 0.6514], ["Zn", 0.3472, 0.6535, 0.6616], ["Si", 0.2465, 0.5092, 0.6122], ["Zn", 0.6936, 0.5785, 0.8079], ["Si", 0.8348, 0.9064, 0.6649], ["N", 0.3343, 0.1921, 0.5973], ["N", 0.0253, 0.0295, 0.9616], ["Zn", 0.7472, 0.3852, 0.7613], ["Zn", 0.3995, 0.2033, 0.8326], ["Zn", 0.7834, 0.4754, 0.6122], ["Zn", 0.3503, 0.7833, 0.7376], ["O", 0.3044, 0.3271, 0.81], ["Si", 0.0021, 0.3835, 0.8491], ["Zn", 0.4211, 0.5703, 0.7539], ["Zn", 0.2655, 0.1252, 0.8966], ["O", 0.9784, 0.5199, 0.9633], ["Zn", 0.9115, 0.2646, 0.7171], ["N", 0.9444, 0.4837, 0.8649], ["N", 0.2198, 0.8361, 0.5973], ["O", 0.1899, 0.3219, 0.9657], ["O", 0.5781, 0.1151, 0.6505], ["Zn", 0.2406, 0.9063, 0.8041], ["O", 0.6959, 0.933, 0.8131], ["Zn", 0.5279, 0.6549, 0.608], ["O", 0.9501, 0.3954, 0.7492], ["Zn", 0.0504, 0.6727, 0.6042], ["O", 0.1304, 0.352, 0.7771], ["O", 0.2673, 0.9694, 0.9104], ["Zn", 0.3059, 0.0439, 0.7059], ["Si", 0.83, 0.6691, 0.8995], ["Zn", 0.1629, 0.1858, 0.6152], ["O", 0.5082, 0.4984, 0.9611], ["Zn", 0.3895, 0.4024, 0.6591], ["Zn", 0.0006, 0.217, 0.9046], ["O", 0.5119, 0.3664, 0.6383], ["O", 0.6425, 0.5301, 0.7025], ["N", 0.5599, 0.2474, 0.7479], ["O", 0.9416, 0.358, 0.9135], ["Zn", 0.6236, 0.155, 0.6124], ["Si", 0.1689, 0.1789, 0.9504], ["O", 0.8147, 0.179, 0.5952], ["O", 0.5865, 0.297, 0.8468], ["O", 0.8788, 0.2812, 0.8276], ["Zn", 0.3951, 0.1735, 0.7703], ["Zn", 0.9895, 0.919, 0.8095], ["N", 0.0071, 0.021, 0.5974], ["N", 0.3392, 0.663, 0.5936], ["Si", 0.1696, 0.2372, 0.79], ["O", 0.9701, 0.4916, 0.5901], ["N", 0.6963, 0.3507, 0.9581], ["Zn", 0.1434, 0.8023, 0.8963], ["O", 0.4615, 0.2985, 0.909], ["Zn", 0.7503, 0.3508, 0.8285], ["Zn", 0.7075, 0.8888, 0.903], ["Zn", 0.8603, 0.048, 0.613], ["Zn", 0.9464, 0.6478, 0.781], ["O", 0.4813, 0.914, 0.762], ["O", 0.6857, 0.5693, 0.8811], ["N", 0.9969, 0.9983, 0.6807], ["O", 0.3808, 0.4124, 0.7322], ["O", 0.1732, 0.744, 0.8275], ["N", 0.6703, 0.8437, 0.9633], ["Zn", 0.8376, 0.0121, 0.9507], ["Zn", 0.7261, 0.6967, 0.7559], ["N", 0.0883, 0.2744, 0.7041], ["Zn", 0.3975, 0.6893, 0.8978], ["Si", 0.1045, 0.4727, 0.7626], ["O", 0.1886, 0.2459, 0.6534], ["Zn", 0.7421, 0.8143, 0.8333], ["O", 0.3147, 0.1713, 0.961], ["Zn", 0.7147, 0.2711, 0.6685], ["N", 0.3492, 0.9039, 0.7061], ["Si", 0.4911, 0.3355, 0.607], ["Zn", 0.5821, 0.3515, 0.8807], ["Zn", 0.1618, 0.66, 0.947], ["O", 0.1457, 0.488, 0.8325], ["Zn", 0.9735, 0.8496, 0.9449], ["Zn", 0.0491, 0.8629, 0.663], ["O", 0.1001, 0.5752, 0.7869], ["Si", 0.5937, 0.6497, 0.7], ["N", 0.628, 0.3159, 0.595], ["O", 0.1214, 0.4918, 0.6312], ["Zn", 0.2, 0.2454, 0.7328], ["N", 0.4164, 0.5439, 0.8844], ["O", 0.8264, 0.6433, 0.9648], ["Zn", 0.3233, 0.9867, 0.9464], ["O", 0.5557, 0.5648, 0.8373], ["O", 0.5157, 0.8594, 0.9107], ["O", 0.8235, 0.5815, 0.7485], ["Zn", 0.5842, 0.0885, 0.7412], ["Zn", 0.1675, 0.7427, 0.6992], ["Zn", 0.7395, 0.9269, 0.7235], ["O", 0.5686, 0.6036, 0.7818], ["O", 0.4836, 0.0045, 0.9631], ["Zn", 0.0012, 0.4789, 0.6675], ["Zn", 0.5187, 0.33, 0.9452], ["Zn", 0.9452, 0.3459, 0.6149], ["O", 0.5094, 0.4801, 0.5916], ["O", 0.8452, 0.3862, 0.6946], ["O", 0.8493, 0.4065, 0.6411], ["Zn", 0.2307, 0.4756, 0.7095], ["O", 0.9675, 0.7502, 0.8798], ["O", 0.8149, 0.0785, 0.9152], ["O", 0.7839, 0.4683, 0.798], ["O", 0.2676, 0.1678, 0.86], ["Zn", 0.4142, 0.5288, 0.8106], ["Si", 0.9689, 0.4995, 0.8991], ["Zn", 0.5327, 0.8573, 0.7928], ["N", 0.8654, 0.8818, 0.7446], ["Zn", 0.7835, 0.2362, 0.9381], ["Zn", 0.606, 0.9394, 0.6461], ["O", 0.8628, 0.6602, 0.5946], ["O", 0.5715, 0.7016, 0.7296], ["O", 0.7346, 0.0942, 0.7223], ["O", 0.3741, 0.5321, 0.6322], ["Zn", 0.5264, 0.3737, 0.7273], ["N", 0.8099, 0.7801, 0.919], ["Zn", 0.3383, 0.5072, 0.9534], ["N", 0.8602, 0.5478, 0.9164], ["O", 0.9882, 0.7237, 0.6945], ["O", 0.6566, 0.7849, 0.8683], ["Zn", 0.3904, 0.9499, 0.6659]]}, "definitions": "The barrier for holes is the channel's valence edge less the insulator's, and that for electrons is the insulator's conduction edge less the channel's. By our own rule, the glass's valence edge passes over one filled level for every 20 anions, which in oxides usually puts it 0.2 to 0.7 eV under the highest, and with nitrogen can put it further. Its conduction edge passes over up to as many empty levels that are spread over fewer than ten atoms.", "run_times": ["r²SCAN and HSE06 on the channel's crystal (4 atoms): 11 s on 16 vCPUs (Intel Xeon).", "melt, quench and vibrations of the glass with PET-MAD, 6 runs (143 atoms): 1,059 to 3,430 s each on 4 vCPUs (AMD EPYC, Intel Xeon).", "r²SCAN relaxation of the glass in the DFT code, 6 runs (143 atoms): 361 to 1,495 s each on 16 vCPUs (Intel Xeon).", "levels of the glass in the DFT code, once with HSE06 and twice with dielectric-dependent PBE0, 6 runs (143 atoms): 1,026 to 1,611 s each on 16 vCPUs (Intel Xeon).", "melt and quench of the insulator on the channel with PET-MAD, 10 runs (329 atoms): 772 to 2,306 s each on 16 vCPUs (AMD EPYC, Intel Xeon).", "r²SCAN relaxation of the stack in the DFT code, 10 runs (419 atoms): 436 to 1,204 s each on 16 vCPUs (Intel Xeon)."]}